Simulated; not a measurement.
{"formula": "Mg5MnSe6", "space_group": "C2/m", "property": "effective masses", "method": {"name": "r²SCAN without spin–orbit coupling or phonons, as the bare bands' conductivity masses, averaged over each edge's carriers at 300 K", "program": "The DFT code and BoltzTraP2 26.3.1", "known_error": "We have no test on magnets, whose masses depend strongly on the functional."}, "notes": ["A carrier's mass is the harmonic mean over directions.", "The distance to the next band is the least at one k-point, among the states within 0.1 eV of the edge.", "The masses are averaged over magnetic domains.", "The moments are held in their order, which a real crystal may have lost at 300 K. Another order, even of nearly the same energy, can halve or double a heavy mass.", "The remaining notes are on the crystal's structure and ground state.", "r²SCAN can choose the wrong magnetic order, or give one to a crystal that really has none."], "caution": "The crystal's structure or ground state is in some doubt; see the notes after the results.", "values": {"electron_mass_mₑ": 0.32, "electron_masses_by_direction_mₑ": {"at 13° from [10−1]": 0.31, "across that direction": 0.32}, "electron_density_of_states_mass_mₑ": 0.62, "effective_density_of_conduction_states_at_300_K_per_cm3": 1.2e+19, "distance_to_the_next_conduction_band_of_its_spin_eV": 0.37, "hole_mass_mₑ": 1.5, "hole_masses_by_direction_mₑ": {"at 13° from the normal to the bc plane": 1.2, "along b": 1.8, "at 13° from c": 1.8}, "hole_density_of_states_mass_mₑ": 2.7, "effective_density_of_valence_states_at_300_K_per_cm3": 1.1e+20, "distance_to_the_next_valence_band_of_its_spin_eV": 0.05}, "structure": {"cell": {"a": 6.698, "b": 11.601, "c": 6.698, "beta": 109.46}, "sites": [["Mg", "2a", 0, 0, 0], ["Mg", "4g", 0, 0.3337, 0], ["Mg", "4h", 0, 0.1668, 0.5], ["Mn", "2d", 0, 0.5, 0.5], ["Se", "4i", 0.2504, 0, 0.7493], ["Se", "8j", 0.2495, 0.3336, 0.7495]], "relaxed_in": "r²SCAN", "starting_structure": "a calculated one from the Alexandria database"}, "ground_state": {"method": "r²SCAN", "program": "dft", "energy_above_hull_meV_per_atom": 20, "magnetic_order": "antiferromagnetic"}, "notes_on_the_results": {"notes": ["The magnetic cell is twice as large as the crystal's primitive cell. That folds the bands, so the next band can be the same one, brought from another wavevector.", "The remaining notes are on the crystal's structure and ground state.", "Without a U, the gap in r²SCAN of a compound with moments on an open d shell can be several times too narrow."]}, "run_times": {"this_property": ["r²SCAN single point with band energies, 5 runs (24 atoms, 96 k-points, spin-polarised): from 57 s (bands at 55 k-points) to 2.5 min (bands at 320 k-points) on 16 vCPUs (AMD EPYC), summing to 9.9 min.", "BoltzTraP2, band interpolation and Boltzmann transport (24 atoms, 14 bands, 549 irreducible k-points): 11 s on 4 vCPUs (AMD EPYC).", "Together these used 2.7 vCPU-hours."]}}